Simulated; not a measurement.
{"formula": "Zr3CrMn8", "space_group": "P1", "property": "Bader charges", "method": {"name": "r²SCAN, with Bader's analysis of the density", "program": "our DFT code", "known_error": "In our tests on over 100 crystals, our DFT code's and VASP's mean charges of an element differed by 0.01 e in the median, and by about 0.3 e at most, in perchlorates, where our DFT code's match a calculation with all the electrons."}, "notes": ["Sites are numbered by element in the order of the structure's list, and are given only where an element's atoms differ by 0.05 e or more.", "A Bader charge is not an oxidation state: in a salt it's usually smaller, and in an alloy it also counts how the atoms share the space.", "Our own script averages the atoms' charges, and gives any maximum of the density on a bond between two like atoms of a non-metal or metalloid to those atoms.", "Electrons between the atoms, as in an electride, count as an atom's unless the density has a maximum there.", "The remaining notes are on the crystal's structure and ground state.", "r²SCAN puts the magnetic metals Cr, Fe and Co too low in energy beside many of their compounds, so one that has been made can seem unstable, most of all where that element is among its competing phases.", "r²SCAN can give a metal moments that are too large, or that the real one lacks, and can choose the wrong order.", "r²SCAN's large moments on Mn made several metals' volumes over 5% too large in our tests."], "caution": "The crystal's structure or ground state is in some doubt; see the notes after the results.", "values": {"mean_charges_e": {"Zr": 1.2, "Cr": 0.25, "Mn": -0.48}, "charges_of_unlike_sites_e": {"Zr1": 1.18, "Zr2": 1.26, "Zr3": 1.17, "Mn1": -0.47, "Mn2": -0.48, "Mn3": -0.51, "Mn4": -0.54, "Mn5": -0.46, "Mn6": -0.55, "Mn7": -0.52, "Mn8": -0.34}, "mean_basin_volumes_Å3": {"Zr": 16.0, "Cr": 15.8, "Mn": 16.3}}, "structure": {"cell": {"a": 5.105, "b": 5.184, "c": 8.918, "alpha": 73.41, "beta": 73.48, "gamma": 60.54}, "sites": [["Zr", "1a", 0, 0, 0], ["Zr", "1a", 0.1316, 0.1234, 0.6238], ["Zr", "1a", 0.6216, 0.6283, 0.1356], ["Cr", "1a", 0.5038, 0.496, 0.507], ["Mn", "1a", 0.0707, 0.5764, 0.3211], ["Mn", "1a", 0.0805, 0.0787, 0.3164], ["Mn", "1a", 0.0928, 0.5472, 0.8144], ["Mn", "1a", 0.3106, 0.3163, 0.066], ["Mn", "1a", 0.577, 0.0791, 0.3233], ["Mn", "1a", 0.5807, 0.054, 0.8121], ["Mn", "1a", 0.5884, 0.5541, 0.8066], ["Mn", "1a", 0.8218, 0.8121, 0.565]], "relaxed_in": "r²SCAN", "starting_structure": "a calculated one from the Alexandria database"}, "ground_state": {"method": "r²SCAN", "program": "our DFT code", "energy_above_hull_meV_per_atom": 81, "magnetic_order": "ferrimagnetic", "kind_of_order_is_decided_in_this_method": false}, "notes_on_the_results": {"notes": ["The remaining notes are on the crystal's structure and ground state.", "The crystal's relaxation began in space group R3m with 12 atoms in the primitive cell, and didn't keep that symmetry.", "The magnetic order is undecided, since the lowest states are too close to rank with confidence.", "Against the structure on which the magnetic orders were first compared, the lowest one's relaxation strains the crystal by up to 2.2% and shifts atoms by up to 0.12 Å."]}, "run_times": {"this_property": ["Our DFT code, r²SCAN single point with Bader charges (12 atoms, 500 k-points, spin-polarised): 5.3 min on 16 vCPUs (Intel Xeon)."]}}